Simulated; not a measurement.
{"formula": "Tl2Sr3I8", "space_group": "C2/m", "property": "orbital make-up of the electronic states", "method": {"name": "r²SCAN+rVV10, with Löwdin's projections of the states", "program": "our DFT code", "known_error": "In our tests on 61 crystals, our DFT code and VASP agreed within 0.05 eV on a centre and 1 point on a share nine times in ten, but another choice of orbitals often changes a share by 10 to 60% of itself, and typically moves a centre by 0.1 eV, or by 0.3 for an early metal's d and 0.7 for a metal's p."}, "notes": ["Our DFT code projects the states on free atoms' orbitals, made orthogonal by Löwdin's method, and our own script averages over energy, so counts and shares are approximate.", "A shell's centre is the mean energy of the middle 80% of its filled states, over all its element's atoms, and its marks are the means around their 10% and 90% points. Its count includes its share of the bonds, so a formally empty shell has one too.", "Energies are from the valence-band top, and states are counted down to −17 eV. A shell may have gaps between its marks, so its centre is a mean and needn't be a level. Weight in a distant band can pull a mark far out, and the centre too.", "The shares of the highest filled and the lowest empty state are means over any states that are degenerate with them. Those within 0.3 eV can differ, since a flatter band nearby can outweigh that state.", "The rest of the states lies in shells that aren't named, such as most elements' outer s, or in no orbital, as between the atoms. Most metals' empty p shells aren't projected on, so their neighbours' counts and shares take in part of that weight.", "The empty d shell of Sr is projected on for the shares, and not for the counts.", "The d shell of Sr is wide enough to take in part of the neighbours' states, so its weight in the filled states can be too high.", "These states are calculated without spin–orbit coupling, which would split I 5p and Tl 6p.", "The remaining notes are on the crystal's structure and ground state.", "Without spin–orbit coupling, the gap in r²SCAN+rVV10 of a halide of Tl or Pb is typically about 10% too narrow.", "With spin–orbit coupling a gap in r²SCAN+rVV10 is usually too narrow, so it needn't be nearer the real one than the gap without."], "values": {"filled_shells": {"Tl 6s": {"electrons_per_atom": 2.0, "centre_eV": -3.66, "lower_mark_eV": -4.4, "upper_mark_eV": -0.2}, "Tl 6p": {"electrons_per_atom": 0.9, "centre_eV": null, "lower_mark_eV": null, "upper_mark_eV": -0.9}, "I 5p": {"electrons_per_atom": 5.6, "centre_eV": -1.14, "lower_mark_eV": -2.0, "upper_mark_eV": -0.4}}, "shares_within_0.3_eV_of_the_valence_band_top_percent": {"I 5p": 82, "Tl 6s": 14, "Sr 4d": 3, "the rest": 1}, "shares_within_0.3_eV_of_the_conduction_band_bottom_percent": {"Tl 6p": 57, "Sr 4d": 25, "I 5p": 4, "the rest": 14}, "shares_of_the_highest_filled_state_percent": {"I 5p": 81, "Tl 6s": 15, "Sr 4d": 2, "the rest": 1}, "shares_of_the_lowest_empty_state_percent": {"Tl 6p": 69, "Sr 4d": 7, "I 5p": 1, "the rest": 24}}, "structure": {"cell": {"a": 17.141, "b": 9.405, "c": 8.138, "beta": 108.31}, "sites": [["Tl", "4i", 0.2606, 0, 0.8394], ["Sr", "2a", 0, 0, 0], ["Sr", "4h", 0, 0.2598, 0.5], ["I", "4i", 0.112, 0, 0.4103], ["I", "4i", 0.379, 0, 0.5659], ["I", "8j", 0.1146, 0.2414, 0.9053]], "relaxed_in": "r²SCAN+rVV10", "starting_structure": "a calculated one from the Alexandria database"}, "ground_state": {"method": "r²SCAN+rVV10", "program": "our DFT code", "energy_above_hull_meV_per_atom": 56, "magnetic_order": "none"}, "notes_on_the_results": {"notes": ["Part of Tl 6p lies far down, among the s bands, which pull its lower mark down to −11.3 eV, and can pull its centre too, which comes out at −3.13 eV, so neither is given as a value."]}, "run_times": {"this_property": ["Our DFT code, r²SCAN+rVV10 single point with density of states, 2 runs (13 atoms, 36 k-points, 7×7×7 k-mesh for the density of states): 72 s to 1.8 min each on 16 vCPUs (Intel Xeon).", "Of these, the runs added for the analysis of the shells (methods run: r²SCAN+rVV10) used 29 vCPU-minutes.", "Of these, the runs added for the analysis of the band edges (methods run: r²SCAN+rVV10) used 19 vCPU-minutes.", "A calculation may also rest on runs that weren't added for it."]}}